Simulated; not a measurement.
{"formula": "Zn4P6N12S", "space_group": "I-43m", "property": "point defect", "of": {"defect": "S on Zn's site"}, "method": {"name": "r²SCAN supercell at one k-point, searched from several starting structures in PBEsol, relaxed in VASP, given its energies by single points in our DFT code, corrected for its size, and set against HSE06's band edges", "program": "VASP 6.6.1 for the supercells' structures, with our DFT code for their energies, our DFT code for the band edges and the permittivity, and pydefect 0.10.1 for the correction", "known_error": "This sort of defect wasn't checked systematically, but donors' levels deeper than 0.1 eV were 0.4 eV from measured ones on average, and anion vacancies' 0.6 eV; formation energies were 0.5 eV off for Schottky and Frenkel pairs, nearly all in halides, and a like calculation of neutral oxygen vacancies was 0.8 eV off. All those tests but the oxygen vacancies' had VASP's energies for the supercells, and not our DFT code's. The cells weren't relaxed again in our DFT code, which would usually change the energies only slightly. A capture's relaxation and emission peak are more sensitive to that."}, "notes": ["The remaining notes are on the crystal's structure and ground state.", "The gap in r²SCAN is typically 20 to 30% too narrow, by our tests."], "caution": "Some of these results are doubtful; see the notes after them.", "structure": {"cell": {"a": 8.176}, "sites": [["Zn", "8c", 0.1658, 0.1658, 0.1658], ["P", "12d", 0.25, 0.5, 0], ["N", "24g", 0.1401, 0.1401, 0.41], ["S", "2a", 0, 0, 0]], "relaxed_in": "r²SCAN", "starting_structure": "a calculated one from the Materials Project"}, "values": {"host_band_gap_eV": 5.83, "stable_charges": [3, 2, 1, 0, -1, -2], "transition_levels": [{"charges": "+3/+2", "above_valence_band_eV": 0.13, "below_conduction_band_eV": 5.7}, {"charges": "+2/+1", "above_valence_band_eV": 0.94, "below_conduction_band_eV": 4.89}, {"charges": "+1/0", "above_valence_band_eV": 1.64, "below_conduction_band_eV": 4.19}, {"charges": "0/-1", "above_valence_band_eV": 2.36, "below_conduction_band_eV": 3.46}, {"charges": "-1/-2", "above_valence_band_eV": 2.9, "below_conduction_band_eV": 2.93}], "formation_energy_with_fermi_level_at_valence_band_top_eV": {"+3": 2.51, "+2": 2.64, "+1": 3.58, "0": 5.22, "-1": 7.58, "-2": 10.48}, "formation_energy_with_fermi_level_in_mid_gap_eV": 4.65, "growth_for_these_energies": {"chemical_potentials_from_elements_at_0_K_eV": {"S": -0.97, "Zn": -0.99}, "in_equilibrium_with": ["elemental P", "solid ZnS from the Materials Project", "solid ZnP₂ from the Materials Project"]}, "opposite_growth": {"chemical_potentials_from_elements_at_0_K_eV": {"S": -1.77, "Zn": -0.2}, "in_equilibrium_with": ["solid ZnS from the Materials Project", "solid ZnP₂ from the Materials Project", "solid Zn₃P₂ from the Materials Project"], "adds_to_formation_energy_eV": 1.6}, "unpaired_electrons": {"+3": 1, "+2": 0, "+1": 1, "0": 0, "-1": 1, "-2": 0}, "capture_of_a_carrier": {"charge_before": -1, "captures": "electron", "zero_phonon_line_eV": 2.93, "relaxation_energy_eV": 0.68, "mean_phonon_energy_meV": 55, "huang_rhys_factor": 12.4, "classical_barrier_to_nonradiative_capture_eV": 1.85, "emission_peak_if_radiative_eV": 2.25, "emission_width_at_300_K_eV": 0.51}}, "ground_state": {"method": "r²SCAN", "program": "our DFT code", "energy_above_hull_meV_per_atom": 0, "magnetic_order": "none"}, "notes_on_the_results": {"notes": ["Charges from +4 to −2 were calculated, in a supercell of 92 atoms whose images lie 11.6 Å apart. There, at one mean-value k-point, away from Γ, VASP relaxed 27 defect structures with PBEsol, and then, with r²SCAN, the best at each charge that the defect held. A relaxation stops, often at its first step in the second functional, once it is predicted to gain under 4 meV more in the first or 8 meV in the second, and that gain is counted. One that runs out of steps may have up to 50 meV left. The size correction (after Kumagai and Oba) uses a static permittivity of 8.1.", "Aligned by the mean electrostatic potential, HSE06's valence-band top lies 0.68 eV below r²SCAN's, and its conduction-band bottom 0.34 eV above r²SCAN's, whose gap is 4.81 eV with the supercell's settings. Unless it is said below, a deep level stays put while those edges move, so its depth changes by that edge's shift.", "The formation energies and levels are from single points in our DFT code with r²SCAN, at the same k-point, on the structures that VASP relaxed: the perfect cell's and the defect's at charges of +3, +2, +1, 0, −1 and −2. The elements' energies are our DFT code's too, as the chemical potentials are. The structures, the spins, the orbitals that decide which states count and the relaxation that follows a capture are VASP's. So are r²SCAN's own gap and band edges above, and the energy by which the perfect crystal traps a carrier, which therefore compares only roughly with the energies here.", "At a charge of +3, with one unpaired electron and 73% of the atoms' spin on one S, it has 3 N at 1.74 Å, where Zn had 3 N at 2.02 Å and 1 S at 2.35 Å (of which 1 S is now 3.07 Å away), and lies 0.3 Å off the site. At a charge of +2, it has 3 N at 1.77 to 1.80 Å, where Zn had 3 N at 2.02 Å and 1 S at 2.35 Å (of which 1 S is now 2.99 Å away), and lies 0.3 Å off the site. At a charge of +1, with one unpaired electron and 72% of the atoms' spin on one S and one N, it has 2 N at 1.76 Å, where Zn had 3 N at 2.02 Å and 1 S at 2.35 Å (of which 1 N is now 2.43 Å away and 1 S is now 2.86 Å away), and lies 0.4 Å off the site. At a charge of 0, it has 2 N at 1.81 Å, where Zn had 3 N at 2.02 Å and 1 S at 2.35 Å (of which 1 N is now 2.71 Å away and 1 S is now 2.78 Å away), and lies 0.6 Å off the site. At a charge of −1, with one unpaired electron and 79% of the atoms' spin on two S, it has 1 S at 2.03 Å and 1 N at 2.45 Å, where Zn had 3 N at 2.02 Å and 1 S at 2.35 Å (of which 2 N are now 3.14 Å away), and lies 1.4 Å off the site, and one S atom has moved 0.7 Å away from the defect's site.", "By these energies the crystal can't form from N₂ at 1000 K and 1 bar (−1.03 eV for N), so the growth that needs the least of that gas is taken, whether or not it is the best.", "At a charge of −1 the defect can capture an electron from the conduction-band bottom, which frees 2.93 eV. The atoms then move, by 2.4 amu^½ Å in mass-weighted distance, and give 0.68 eV to phonons, so the emission peaks at 2.25 eV. Of that relaxation, 0.20 eV is the correction for the cell's size, mostly for the ions' polarisation beyond it. The motion and its forces are only those within the cell. By the forces that set off that motion, the phonons' mean energy is 55 meV, and so the Huang–Rhys factor is 12. That makes the band 0.46 eV wide at half its height in the cold, and 0.51 eV at 300 K. The two states' parabolas cross 1.8 eV up, which is the classical barrier to capture without light. Any error in HSE06's gap passes into these energies. Stiff modes rule the phonons' mean energy, so the Huang–Rhys factor is a lower bound. In our tests in GaN, this method's emission peaks were 0.15 to 0.9 eV too low.", "That near the valence-band top, and at so high a charge, (+3/+2) may not lie in the gap at all, given the error of the correction for the cell's size.", "With the Fermi level less than 0.59 eV below the conduction-band bottom its energy is below zero, so it would form until it had pushed the Fermi level back.", "The size correction reaches 2.2 eV, so the energy at a charge of +3 is less sure. The level (+3/+2) lies inside r²SCAN's own valence band, and would leave the gap if it moved with that edge to HSE06's. By this method, the last hole at a charge of +3 is bound hardly more deeply, if at all, than one that traps itself in the perfect crystal, which gains perhaps 0.22 eV with its self-interaction avoided. So it may belong or pass to the host, and that charge may not be stable. Its structure at a charge of −2 isn't described here, and may differ by bonds that are broken or made. Only the nearest neighbours are listed, so longer bonds may be left out. HSE06 often makes so wide a gap too narrow, by a few tenths of an eV or, in the widest, by over 2 eV, so levels may lie further from one edge or both than is given, and one just inside the true gap may be missed. The edges' error also passes into the formation energies of charged states, and of those with a shallow or localised carrier."]}, "run_times": {"this_property": ["Our DFT code, r²SCAN single point (23 atoms, 32 k-points): 10 s on 4 vCPUs (AMD EPYC).", "Our DFT code, HSE06 single point with band energies (23 atoms, 3×3×3 k-mesh, bands at 4 k-points): 62 s on 16 vCPUs (AMD EPYC).", "Our DFT code, r²SCAN single point with band energies (23 atoms, 4×4×4 k-mesh, bands at 4 k-points): 13 s on 4 vCPUs (AMD EPYC).", "Our DFT code, r²SCAN DFPT Γ-point phonons, permittivity and Born charges with their ground state (23 atoms, 32 k-points, further k-points of its own for the field's response): 43 s on 16 vCPUs (AMD EPYC).", "pydefect, finite-size charge corrections, 30 runs: 2 to 3 s each on 4 vCPUs, summing to 62 s.", "Our DFT code, r²SCAN single point, 7 runs (92 atoms, 1 k-point): from 25 s to 99 s (spin-polarised, charged cell) on 4 vCPUs (Intel Xeon), summing to 6.2 min.", "Its runs, timed or not, include those on the perfect crystal, and any on an element, but not those behind its hull of competing phases."]}}